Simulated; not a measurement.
{"formula": "TaRuSb", "space_group": "F-43m", "property": "point defect", "of": {"defect": "interstitial H"}, "method": {"name": "HSE06 supercell at one k-point, with the atoms held where r²SCAN left them after a search in PBEsol, and corrected for its size", "program": "VASP 6.6.1, with our DFT code for the band gap and the permittivities, and pydefect 0.10.1 for the correction", "known_error": "Hydrogen's levels were 0.09 eV from measured ones on average in eight semiconductors."}, "notes": ["Charges from +1 to −1 were calculated, in a supercell of 48 atoms whose images lie 10.7 Å apart. There, at one mean-value k-point, away from Γ, VASP relaxed twelve defect structures with PBEsol, and then, with r²SCAN, the best at each charge that the defect held. A relaxation stops, often at its first step in the second functional, once it is predicted to gain under 4 meV more in the first or 8 meV in the second, and that gain is counted. One that runs out of steps may have up to 50 meV left. The size correction (after Kumagai and Oba) uses a static permittivity of 30.", "This method can miss carriers that trap themselves on low-spin Co in its oxides, so it may miss one on Ru here, and a shallow level may in truth be deep.", "Only its likeliest places were calculated, so a lower one may have been missed. Only the nearest neighbours are listed, so longer bonds may be left out.", "A shallow level's depth isn't the hybrid's own, since the model takes its mass and permittivity from the study in r²SCAN."], "caution": "Some of these results are doubtful; see the notes after them.", "structure": {"cell": {"a": 6.153}, "sites": [["Ta", "4a", 0, 0, 0], ["Ru", "4c", 0.25, 0.25, 0.25], ["Sb", "4b", 0.5, 0.5, 0.5]], "relaxed_in": "r²SCAN", "starting_structure": "a calculated one from the Materials Project"}, "values": {"host_band_gap_eV": 1.29, "stable_charges": [1, 0], "transition_levels": [{"charges": "+1/0", "above_valence_band_eV": 1.29, "below_conduction_band_eV": 0.0, "kind": "shallow donor"}]}, "ground_state": {"method": "r²SCAN", "program": "our DFT code", "energy_above_hull_meV_per_atom": 0, "magnetic_order": "none"}, "notes_on_the_results": {"notes": ["VASP then ran HSE06 on three of the defect's structures and on the perfect cell, with the atoms held. Those are the states that were stable in r²SCAN or might become so, and the hybrid hasn't tested any other charge. The valence-band top is the perfect cell's highest level, moved by r²SCAN's step from its k-point to the true top, and the gap of 1.3 eV is HSE06's by our DFT code. These values leave out spin–orbit coupling, which narrows the ground state's gap by 0.03 eV.", "As the Fermi level rises through the gap, the defect's charge goes from +1 to 0. (+1/0) is shallow: no deeper state of its electron was found, and a hydrogen-like model with a calculated band mass of 0.33 free-electron masses binds it by under 0.01 eV. No negative state was found to be stable in the gap (though the crossing (+1/−1) lies only 0.14 eV inside the conduction band).", "Counting from the valence-band top, the study from r²SCAN's energies, in the same gap, has (+1/0) shallow, under 0.01 eV from the conduction-band bottom by a hydrogen-like model.", "At a charge of +1, it has 1 Ru at 1.66 Å.", "In HSE06 some of the charge is in a band at a charge of 0, so that state is left out.", "These further numbers aren't settled. A state at a charge of 0 isn't counted, since some of the charge is in a band. If it is counted, then by HSE06's own states, at +1, 0 and −1, (+1/0) lies 0.23 eV inside the conduction band. The energy of so spread an electron depends on the cell. At its one k-point, the perfect crystal's lowest empty level lies 0.47 eV above the conduction-band bottom, and the electron gains up to 0.14 eV by exchange with itself.", "The remaining notes are on the crystal's structure and ground state.", "Without spin–orbit coupling, a narrow gap in r²SCAN of a compound of Sb, Te, Hg or Tl can be too wide as well as too narrow."]}, "run_times": {"this_property": ["Our DFT code, r²SCAN single point (3 atoms, 6×6×6 k-mesh): 5 s on 4 vCPUs (AMD EPYC).", "Our DFT code, HSE06 single point with band energies (3 atoms, 6×6×6 k-mesh, bands at 3 k-points): 19 s on 16 vCPUs (AMD EPYC).", "Our DFT code, r²SCAN single point with band energies (3 atoms, 7×7×7 k-mesh, bands at 4 k-points): 5 s on 4 vCPUs (AMD EPYC).", "Our DFT code, r²SCAN DFPT Γ-point phonons, permittivity and Born charges with their ground state (3 atoms, 6×6×6 k-mesh, further k-points of its own for the field's response): 13 s on 4 vCPUs (AMD EPYC).", "pydefect, finite-size charge corrections, 14 runs: 2 to 3 s each on 4 vCPUs (Intel Xeon), summing to 32 s.", "Its runs, timed or not, include those on the perfect crystal, and the semilocal search for the defect's structures."]}}